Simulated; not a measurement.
{"formula": "Sc4AsTe4", "space_group": "C2/m", "property": "electric field gradients and quadrupole couplings", "method": {"name": "r²SCAN+rVV10", "program": "dft", "known_error": "In our tests on 74 crystals, 83 quadrupole couplings of various elements lay typically 10% from the measured ones, and within 25% four times in five, though small ones can be far off."}, "notes": ["The gradients are for atoms at rest. Vzz is the tensor's principal value of largest size. A coupling is the size of eQVzz/h, for the isotope's tabulated quadrupole moment Q (Stone, IAEA, INDC(NDS)-0833, 2021). A site's number counts its element's sites in the structure's order.", "Spin–orbit coupling is left out, which can move the gradients at and beside Te. In our tests it moved some heavy elements' by next to nothing, and Bi's in Bi₂Se₃ by over half."], "values": {"sites": {"Sc1": {"Vzz_1e21_V_per_m2": -0.31, "asymmetry": 0.13, "isotope": "45Sc", "quadrupole_coupling_size_MHz": 1.64, "highest_NQR_line_MHz": 0.351}, "Sc2": {"Vzz_1e21_V_per_m2": -0.81, "asymmetry": 0.05, "isotope": "45Sc", "quadrupole_coupling_size_MHz": 4.33, "highest_NQR_line_MHz": 0.928}, "As": {"Vzz_1e21_V_per_m2": -0.37, "asymmetry": 0.07, "Vzz_axis": "at 51° to its shortest bond (to Sc)", "isotope": "75As", "quadrupole_coupling_size_MHz": 2.76, "highest_NQR_line_MHz": 1.38}, "Te1": {"Vzz_1e21_V_per_m2": -6.26, "asymmetry": 0.2}, "Te2": {"Vzz_1e21_V_per_m2": 4.16, "asymmetry": 0.13}}}, "structure": {"cell": {"a": 13.505, "b": 4.038, "c": 9.969, "beta": 120.14}, "sites": [["Sc", "4i", 0.1919, 0, 0.2908], ["Sc", "4i", 0.4101, 0, 0.0918], ["As", "2a", 0, 0, 0], ["Te", "4i", 0.1945, 0, 0.7977], ["Te", "4i", 0.4009, 0, 0.5962]], "relaxed_in": "r²SCAN+rVV10", "starting_structure": "a guess, made by putting other elements into another crystal's structure, and relaxing or resizing it with learned potentials"}, "ground_state": {"method": "r²SCAN+rVV10", "program": "dft", "energy_above_hull_meV_per_atom": 11, "magnetic_order": "none"}, "notes_on_the_results": {"notes": ["By Löwdin's projections, As's p orbital along the axis of Vzz holds 1.41 electrons, and the two across it 1.40 each on average. These counts move charge from anions to cations, so they compare only between sites with like neighbours, and to about 0.03 electron. In our tests an imbalance of under 0.2 electron followed the gradient poorly.", "At Sc1, Sc2, Te1 and Te2, a coarser mesh of k-points may change the gradient by up to a quarter, or by 0.04 × 10²¹ V/m² where it is small."]}, "run_times": {"this_property": ["r²SCAN+rVV10 single point with electric field gradients, 2 runs (9 atoms): 25 s (864 k-points) and 33 s (1,701 k-points) on 16 vCPUs (AMD EPYC).", "r²SCAN+rVV10 single point (9 atoms, 400 k-points): 19 s on 16 vCPUs (AMD EPYC).", "Together these used 21 vCPU-minutes."]}}